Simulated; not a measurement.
{"formula": "TaMn4Ir", "space_group": "F-43m", "property": "altermagnetism and spin splitting", "method": {"name": "r²SCAN", "program": "dft", "known_error": "Its classing of a given order agreed with a second analysis for all 137 antiferromagnets in our tests, so it is as sure as the calculated order and structure."}, "notes": ["The values leave out spin–orbit coupling.", "The remaining notes are on the crystal's structure and ground state.", "r²SCAN can give a metal moments that are too large, or that the real one lacks, and can choose the wrong order."], "caution": "The crystal's structure or ground state is in some doubt; see the notes after the results.", "structure": {"cell": {"a": 6.879}, "sites": [["Ta", "4a", 0, 0, 0], ["Mn", "16e", 0.6234, 0.6234, 0.6234], ["Ir", "4c", 0.25, 0.25, 0.25]], "relaxed_in": "r²SCAN", "starting_structure": "a calculated one from the Alexandria database"}, "values": {"is_altermagnet": false, "largest_spin_moment_within_a_sphere_μB": 2.84, "best_other_order_less_best_altermagnet_meV_per_magnetic_atom": -11}, "ground_state": {"method": "r²SCAN", "program": "dft", "energy_above_hull_meV_per_atom": 174, "magnetic_order": "antiferromagnetic"}, "notes_on_the_results": {"notes": ["In the calculated order, spins are opposed in 2/3 of the Mn–Mn pairs at 2.40 Å and in none at 2.46 Å. The real crystal's pattern can be another.", "It isn't an altermagnet, since a translation takes one spin's atoms to the other's, which makes the two spins' bands the same at every k-point. Of the orders that were searched, the best altermagnet lies 11 meV per Mn higher.", "The remaining notes are on the crystal's structure and ground state.", "In its magnetic order, a distortion strains the crystal by up to 1.1% and shifts atoms by up to 0.05 Å, which is averaged out in the structure that is given."]}}